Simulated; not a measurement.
{"formula": "Li3MnAmN3", "space_group": "R-3", "property": "band gap", "method": {"name": "HSE06, without phonons or spin–orbit coupling", "program": "our DFT code", "known_error": "We have no test on such magnets, and in our tests on four magnetic dioxides of actinides HSE06 missed the measured gap by 0.3 eV on average."}, "notes": ["With americium this gap may depend on the code: in our one test, of its diiodide, VASP's was 0.4 eV narrower than our DFT code's.", "Spin–orbit coupling, which is left out, splits the 5f bands of americium, and may change this gap markedly.", "HSE06's band edges were sought on its k-mesh, at points where the ground state's bands lie at or near their edges, and where its own levels pointed to a narrower gap. So a place that symmetry doesn't fix is usually taken from those bands, and is only rough.", "HSE06 can hold up moments and open a false gap in a compound that is really a metal, as many with one d electron or a mixed valence are.", "HSE06 with spin–orbit coupling isn't set up here for magnets.", "Coordinates of k are in the reciprocal axes of the conventional cell.", "The remaining notes are on the crystal's structure and ground state.", "Nearly all the compounds of Am from which the hull is built are copies of like elements' compounds, so a missing competing phase is likelier than usual.", "A partly filled 5f shell has several states in r²SCAN, and a calculation can end in one that is up to 0.1 eV per atom above the lowest, with another gap and another ranking of the magnetic orders. In our tests against measurement, r²SCAN bound trivalent americium too weakly, by about 0.8 eV for each Am atom, and tetravalent by 0.4. So it can make americium divalent where it really isn't.", "The ground state's moments on americium are the spins alone, without the orbital moments that spin–orbit coupling brings. In trivalent americium, the usual kind, the orbital moment cancels the spin, so americium may really have no moment.", "r²SCAN puts the filled 5f levels of americium too high and the empty ones too low, so the real gap may be much wider than r²SCAN's.", "The ground state's two gaps alone don't show whether spin–orbit coupling has inverted the bands.", "r²SCAN can choose the wrong magnetic order, or give one to a crystal that really has none."], "structure": {"cell": {"a": 5.731, "c": 18.764}, "sites": [["Li", "18f", 0.0318, 0.3947, 0.3691], ["Mn", "6c", 0, 0, 0.4368], ["Am", "6c", 0, 0, 0.154], ["N", "18f", 0.0121, 0.3087, 0.5884]], "relaxed_in": "r²SCAN", "starting_structure": "a guess, made by putting other elements into another crystal's structure, with its cell estimated from like compounds, by learned potentials and a fit to DFT's volumes"}, "values": {"band_gap_eV": 0.58, "gap_type": "indirect", "valence_top_at": "near k = (0.66, −0.34, 0.4)", "conduction_bottom_at": "zone-boundary point k = (0, 0.5, 1)", "least_direct_gap_eV": 0.64, "least_direct_gap_at": "zone-boundary point k = (0, 0.5, 1)", "band_gap_with_spin_orbit_eV": null}, "ground_state": {"method": "r²SCAN", "program": "our DFT code", "energy_above_hull_meV_per_atom": 35, "band_gap_eV": 0.32, "band_gap_with_spin_orbit_eV": 0.19, "magnetic_order": "antiferromagnetic"}, "notes_on_the_results": {"notes": ["The remaining notes are on the crystal's structure and ground state.", "Against the structure on which the magnetic orders were first compared, the lowest one's relaxation shifts atoms by up to 0.10 Å."]}, "run_times": {"this_property": ["Our DFT code, HSE06 single point with band energies (16 atoms, 50 k-points, bands at 5 k-points, spin-polarised): 4.2 min on 16 vCPUs (Intel Xeon).", "Our DFT code, PBEsol+U single point (16 atoms, 16 k-points, spin-polarised): 9 s on 4 vCPUs (Intel Xeon).", "Our DFT code, HSE06 single point (16 atoms, 50 k-points, spin-polarised): 2.0 min on 16 vCPUs (Intel Xeon).", "Together these used 1.7 vCPU-hours."]}}